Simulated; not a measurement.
{"title": "Co-reactant's ligand exchange, on α-cristobalite SiO₂(101) with 4.9 single silanols per nm²: first SiH₂(NEt₂)₂ binds at O–H and loses NEt₂ as HNEt₂; and in this step NH₃ replaces the grafted group's NEt₂ with NH₂, releasing HNEt₂", "sort": "co-reactant's ligand exchange", "process": "Steps of this sort occur in a co-reactant's half-cycle of atomic layer deposition. These molecules and this surface are one of many combinations that were calculated for comparison, and need not be a working process.", "equation": "O–SiH₂(NEt₂)* + NH₃ → O–SiH₂(NH₂)* + HNEt₂", "notation": "A star marks what is bound to the surface. The atoms before a grafted atom count the surface's hydrogens that its ligands have taken, and it may be bonded to more. NEt₂ is diethylamido.", "surface": "α-cristobalite SiO₂(101) with 4.9 single silanols per nm², carrying the product of O–H* + SiH₂(NEt₂)₂ → O–SiH₂(NEt₂)* + HNEt₂. Its Si atom is bonded to one O of the face's own", "molecules": ["SiH₂(NEt₂)₂, bis(diethylamino)silane (BDEAS)", "NH₃, ammonia", "HNEt₂, diethylamine"], "series": [{"series": "on several surfaces: first SiH₂(NEt₂)₂ binds at X–H and loses NEt₂ as HNEt₂; and in this step NH₃ replaces the grafted group's NEt₂ with NH₂, releasing HNEt₂", "what_changes": "the surface", "here": "α-cristobalite SiO₂(101) with 4.9 single silanols per nm²"}, {"series": "on α-cristobalite SiO₂(101) with 4.9 single silanols per nm²: first SiH₂L₂ binds at O–H and loses L as HL; and in this step NH₃ replaces the grafted group's L with NH₂, releasing HL", "what_changes": "the ligand L", "here": "NEt₂"}, {"series": "on α-cristobalite SiO₂(101) with 4.9 single silanols per nm²: first SiH₂(NEt₂)₂ binds at O–H and loses NEt₂ as HNEt₂; and in this step NH₃ replaces the grafted group's L with NH₂, releasing HL", "what_changes": "which ligand L reacts", "here": "NEt₂"}, {"series": "on α-cristobalite SiO₂(101) with 4.9 single silanols per nm²: first SiH₂(NEt₂)₂ binds at O–H and loses NEt₂ as HNEt₂; and in this step HY replaces the grafted group's NEt₂ with Y, releasing HNEt₂", "what_changes": "the molecule HY", "here": "NH₃"}], "method": {"slab": "The slab was cut from the bulk crystal, with two sheets of tetrahedra. Its lowest layers are held at the bulk's places, and their cut bonds are capped with H. Its top was annealed with the learned potential PET-MAD-S 1.6, and r²SCAN+rVV10 then chose among several forms. The cell has r²SCAN+rVV10's own lattice constants. For this record DFT relaxed all but the 40 held atoms of the slab's 129 (Si₃₃C₄H₂₇NO₆₄), in a periodic cell of 12.86 by 12.86 Å at 99° (1.63 nm²) that is 27.5 Å high.", "dft": "Plane-wave PAW DFT in our DFT code, with a cutoff of 540 eV (around which the plane waves fade out), the Γ point alone, Gaussian smearing of 0.01 eV and a dipole correction. Each gas is one molecule in a box, at the same cutoff. Structures were converged on r²SCAN+rVV10's own forces, to 0.03 eV/Å unless a doubt says otherwise, by our optimiser, in which a learned potential only chooses the next point. Each energy is then a single point with a search for lower electronic states, magnetic ones included. The values in HSE06-D3(BJ), rev-vdW-DF2, RPBE and ωB97M-V are such single points on r²SCAN+rVV10's structures, and not those methods' own minima or saddles. RPBE has no dispersion term, so can put a state that dispersion binds, as it does a large adsorbed molecule, far too high.", "search": "Paths were searched with the potential PET-MAD (PET-MAD-S 1.6, learned from r²SCAN without spin), with D3(BJ) added. From 3 choices of reacting atoms it relaxed 196 poses with the bonds half made, tried to climb from 21 of them to saddles, and drove the bonds from 20 other starts, and found 29 paths, repeats included. The choices were of these sorts: at the grafted Si, with the molecule's hydrogen going straight to the NEt₂; at the grafted Si, with the molecule's proton passed on by an OH bonded to one Si. A second learned potential made 139 further searches for saddles and relaxed 200 poses of the adsorbed gas. 7 of the lowest paths were then tried in DFT. The record gives one that runs downhill from the gas if there is one, and otherwise the lowest, preferring those without side reactions. Each saddle has a negative curvature in DFT, and was followed down on both sides. A lower path, or another reaction altogether, may exist. Any barrier between the gas and the path's start wasn't searched for in DFT. For the adsorbed gas, DFT also began from a like step's form, with this step's elements put in and relaxed on a learned potential.", "clusters": "A value “on a cluster” is the slab's in ωB97M-V, plus the named method's less ωB97M-V's on C4H20N2O2Si2, which is cut from each structure around the reacting atoms, with H on its 4 cut bonds. A gas is its own cluster. Those runs are our DFT code's, all-electron and scalar-relativistic, with the functionals in x2c-TZVPPall with added diffuse functions, and with no counterpoise correction. CCSD(T) is on restricted Hartree–Fock orbitals, with a frozen core and frozen natural orbitals, in x2c-TZVPPall, and MP2 adds the step to x2c-QZVPPall with diffuse functions, without extrapolating. Whatever the cluster leaves out, such as most of a molecule's binding by dispersion, stays the hybrid's. As a test of the cut, the change from r²SCAN+rVV10 to ωB97M-V in the reaction energy differs by 0.05 eV between cluster and slab, or 48% of that value.", "zero_point_terms": "They are harmonic, from the vibrations of 18 atoms at and around the reacting bonds, with all the others held. Each is for r²SCAN+rVV10's own states, and needn't suit a method whose value is between others. None is given for a value whose free molecule isn't wholly among those atoms.", "warnings": "The optimiser's points go through the program's interface for dynamics, which can warn of a trajectory's energy whenever the search jumps to an unrelated structure. A real change of electronic state at a given structure shows against its single point, and is then listed as a doubt."}, "known_errors": ["This sort of step missed our check against measurements. Against 4 measured apparent activation energies, of silanes with silica's OH and of water with Al–CH₃, with zero-point terms added, r²SCAN+rVV10 was off by 0.27 eV on average (31% of their mean size), and too low in 2. On the same structures the error was 0.26 eV (30%) in HSE06-D3(BJ), 0.28 eV (33%) in rev-vdW-DF2, 0.48 eV (56%) in RPBE. Of 5 differences over 0.3 eV between those cases, r²SCAN+rVV10 had the right sign in 3, and was off by 0.45 eV (55%) on average. One reference was measured in supercritical CO₂, and one is our slope through two measured rates. No barrier of a metal precursor, or on a nitride, was checked. As a rough test of energies, one molecule's ligand exchanges in r²SCAN+rVV10 released this share of a whole cycle's measured heat, which includes the film's condensation: 72% for Al₂O₃.", "In 97 random steps of this kind, searched with one potential, a second search with twice the tries found a path more than 0.1 eV lower, or one with no barrier, in 16, where barriers averaged 0.9 eV. Three slower ones hadn't ended, and neither search can find a mechanism that wasn't among its routes.", "On our structures, mostly of non-metals, VASP's single points repeated 133 of r²SCAN+rVV10's barriers to 0.008 eV on average (1% of their mean size), and 159 reaction energies to 0.012 eV (1%). A finer k-mesh moved such values by under 0.01 eV on average (under 1%), and by 0.17 eV at most.", "Energies are electronic ones, extrapolated to no smearing, with no zero-point, thermal or entropy terms and no spin–orbit coupling. They hold for this slab and coverage, and the slab's size wasn't varied for this case."], "doubts": ["Some of these results are doubtful; see the notes after them."], "reacting_bonds": {"site_and_mechanism": "at the grafted Si, with the molecule's proton passed on by an OH bonded to one Si", "bonds_to_form": ["Si112–N130", "H131–O97", "H101–N117"], "bonds_to_break": ["N130–H131", "O97–H101"], "bonds_free_to_break_or_stay": ["Si112–N117"]}, "outcome": "Two saddles were found on the path. The path's largest rise is from the adsorbed complex to the products apart.", "values": [{"quantity": "barrier, for a part of the step", "definition": "The energy of saddle 1 less that of the adsorbed complex. It's the path's largest rise from a minimum to a later saddle. The path itself starts 0.53 eV above the latter, and no barrier between those two was calculated.", "eV": {"r²SCAN+rVV10": 0.72, "CCSD(T) on a cluster": 0.83, "HSE06-D3(BJ)": 0.77, "rev-vdW-DF2": 0.75, "RPBE": 0.98, "ωB97M-V": 0.8}, "agreement": "The slab's 4 methods with dispersion span 0.08 eV, or 11% of r²SCAN+rVV10's value.", "zero_point_term_to_add_eV": {"r²SCAN+rVV10": 0.04}}, {"quantity": "saddle's energy from the gas, for a part of the step", "definition": "The energy of saddle 1 less that of the reactants apart. It's negative where the saddle lies below the gas's level.", "eV": {"r²SCAN+rVV10": 0.03, "CCSD(T) on a cluster": 0.21, "HSE06-D3(BJ)": 0.09, "rev-vdW-DF2": 0.11, "RPBE": 0.63, "ωB97M-V": 0.18}, "agreement": "The slab's 4 methods with dispersion agree on the sign, and span 0.15 eV.", "zero_point_term_to_add_eV": {"r²SCAN+rVV10": 0.14}}, {"quantity": "reverse barrier, for a part of the step", "definition": "The energy of saddle 1 less that of the path's end. It's the largest such rise on the way back from the path's end.", "eV": {"r²SCAN+rVV10": 0.43, "CCSD(T) on a cluster": 0.57, "HSE06-D3(BJ)": 0.51, "rev-vdW-DF2": 0.45, "RPBE": 0.89, "ωB97M-V": 0.56}, "agreement": "The slab's 4 methods with dispersion span 0.13 eV, or 30% of r²SCAN+rVV10's value.", "zero_point_term_to_add_eV": {"r²SCAN+rVV10": 0.04}}, {"quantity": "largest rise", "definition": "Each method's own largest rise from one state to a later one, between the reactants and the products, among the states that it calculated. In r²SCAN+rVV10 it's from the adsorbed complex to the products apart.", "eV": {"r²SCAN+rVV10": 0.78, "CCSD(T) on a cluster": 0.83, "HSE06-D3(BJ)": 0.77, "rev-vdW-DF2": 0.76, "RPBE": 0.98, "ωB97M-V": 0.8}, "agreement": "The slab's 4 methods with dispersion span 0.04 eV, or 5% of r²SCAN+rVV10's value."}, {"quantity": "adsorption energy", "definition": "The energy of the adsorbed complex less that of the reactants apart. It's negative where the gas binds, before it reacts. Only places near the reacting sites were searched.", "eV": {"r²SCAN+rVV10": -0.68, "CCSD(T) on a cluster": -0.62, "HSE06-D3(BJ)": -0.68, "rev-vdW-DF2": -0.65, "RPBE": -0.34, "ωB97M-V": -0.62}, "agreement": "The slab's 4 methods with dispersion agree on the sign, and span 0.06 eV, or 9% of r²SCAN+rVV10's value. RPBE, without dispersion, has the same sign as r²SCAN+rVV10.", "zero_point_term_to_add_eV": {"r²SCAN+rVV10": 0.1}}, {"quantity": "reaction energy", "definition": "The energy of the products apart less that of the reactants apart. It's negative where the step releases energy. The surface after was relaxed from this path's end, and may not be in its lowest form.", "eV": {"r²SCAN+rVV10": 0.1, "CCSD(T) on a cluster": 0.13, "HSE06-D3(BJ)": 0.08, "rev-vdW-DF2": 0.11, "RPBE": -0.36, "ωB97M-V": 0.11}, "agreement": "The slab's 4 methods with dispersion agree on the sign, and span 0.03 eV. RPBE, without dispersion, has the opposite sign to r²SCAN+rVV10."}, {"quantity": "reaction energy to the lowest product found", "definition": "The same equation's energy, to the lowest product of a separate search over sites and conformers, which a learned potential proposed and DFT relaxed. No path to that product was calculated. This case's series take this value. Its route or site, before it relaxed: at the grafted Si, with the molecule's proton passed on by an OH bonded to one Si. In it O98 is bonded to H131 and Si74; Si112 is bonded to H114, H113, O105 and N130; N130 is bonded to H133, H132 and Si112; H131 is bonded to O98.", "eV": {"r²SCAN+rVV10": 0.0, "HSE06-D3(BJ)": -0.01, "rev-vdW-DF2": 0.02, "RPBE": -0.45, "ωB97M-V": 0.01}, "agreement": "The slab's 4 methods with dispersion lie on both sides of zero, and span 0.03 eV."}, {"quantity": "reaction energy before anything leaves", "definition": "The energy of the path's end less that of the reactants apart.", "eV": {"r²SCAN+rVV10": -0.4, "CCSD(T) on a cluster": -0.36, "HSE06-D3(BJ)": -0.43, "rev-vdW-DF2": -0.35, "RPBE": -0.26, "ωB97M-V": -0.38}, "agreement": "The slab's 4 methods with dispersion agree on the sign, and span 0.08 eV, or 20% of r²SCAN+rVV10's value. RPBE, without dispersion, has the same sign as r²SCAN+rVV10.", "zero_point_term_to_add_eV": {"r²SCAN+rVV10": 0.11}}, {"quantity": "desorption energy of what leaves", "definition": "The energy of the products apart less that of the path's end. It includes the surface's relaxation afterwards, and no barrier to it was searched for.", "eV": {"r²SCAN+rVV10": 0.5, "CCSD(T) on a cluster": 0.49, "HSE06-D3(BJ)": 0.51, "rev-vdW-DF2": 0.46, "RPBE": -0.1, "ωB97M-V": 0.49}, "agreement": "The slab's 4 methods with dispersion agree on the sign, and span 0.05 eV, or 10% of r²SCAN+rVV10's value. RPBE, without dispersion, has the opposite sign to r²SCAN+rVV10."}], "notes": ["Where two minima follow each other on the path, the saddle between them wasn't located. They can differ in conformation or in bonding.", "No rate is given, since the barrier or the vibrations that were calculated don't support one."], "states": {"about": "All of these are r²SCAN+rVV10's, unless a key names another method. An atom's number is its place in the cell, and a bonded neighbour is any atom within about 1.3 times the sum of the covalent radii, which at a saddle can be a mere contact. Energies count from the surface before the step, with any arriving gas far away. An imaginary wavenumber is from DFT's curvature along a direction that the optimiser's model gave, so its size is a lower limit. Stiff vibrations are the harmonic ones above 1300 cm⁻¹, of the atoms around the reacting bonds alone. A slab's gap and edges are those of the whole thin slab at its k-points, surface states and underside included, so they aren't the material's own. Where a molecule has no bound empty level, its LUMO is a state of its box. The dipole is the whole cell's, and is positive where its positive end is on top.", "in_order": [{"state": "the surface before the step", "is": "a minimum", "lengths_Å": {"H101–N117": 4.67, "O97–H101": 0.97, "Si112–N117": 1.75}, "bonded_neighbours_Å": {"O97": "H101 0.97, Si73 1.62", "H101": "O97 0.97", "Si112": "H114 1.48, H113 1.48, O105 1.63, N117 1.75", "N117": "C118 1.48, C116 1.48, Si112 1.75"}, "bader_charges_e": {"O97": -1.46, "H101": 0.62, "Si112": 3.05, "N117": -1.5}, "gap_eV": {"r²SCAN+rVV10": 5.18, "HSE06-D3(BJ)": 6.03}, "band_edges_from_the_vacuum_eV": {"r²SCAN+rVV10": {"highest_filled": -6.22, "lowest_empty": -1.04}, "HSE06-D3(BJ)": {"highest_filled": -6.9, "lowest_empty": -0.87}}, "dipole_e_Å": 0.4}, {"state": "the arriving gas", "is": "a molecule of NH₃", "lengths_Å": {"N130–H131": 1.01}, "stiff_vibrations_per_cm": [1670, 1671, 3475, 3592, 3594], "bonded_neighbours_Å": {"N130": "H133 1.01, H131 1.01, H132 1.01", "H131": "N130 1.01"}, "bader_charges_e": {"N130": -1.05, "H131": 0.35}, "homo_lumo_gap_eV": {"r²SCAN+rVV10": 6.23, "HSE06-D3(BJ)": 6.76}}, {"state": "the adsorbed complex", "is": "a minimum off the path, the lowest that was found with the gas whole, which may lie at another site", "energy_eV": -0.68, "lengths_Å": {"N130–H131": 1.02, "N130–H103": 1.68, "N130–O99": 2.69}, "bonded_neighbours_Å": {"O99": "H103 1.01, Si75 1.62", "H103": "O99 1.01", "N130": "H133 1.01, H131 1.02, H132 1.02", "H131": "N130 1.02"}, "bader_charges_e": {"O99": -1.52, "H103": 0.64, "N130": -1.1, "H131": 0.4, "sum over the atoms from the gas": 0.07}, "gap_eV": {"r²SCAN+rVV10": 5.24, "HSE06-D3(BJ)": 6.0}, "dipole_e_Å": 0.62}, {"state": "the path's start", "is": "a minimum", "energy_eV": -0.15, "lengths_Å": {"Si112–N130": 2.14, "H131–O97": 2.51, "H101–N117": 1.65, "N130–H131": 1.02, "O97–H101": 1.01, "Si112–N117": 1.78}, "bonded_neighbours_Å": {"O97": "H101 1.01, Si73 1.60", "H101": "O97 1.01", "Si112": "H113 1.49, H114 1.53, O105 1.65, N117 1.78, N130 2.14", "N117": "C116 1.48, C118 1.49, Si112 1.78", "N130": "H133 1.01, H132 1.02, H131 1.02, Si112 2.14", "H131": "N130 1.02"}, "bader_charges_e": {"O97": -1.53, "H101": 0.63, "Si112": 3.08, "N117": -1.47, "N130": -1.18, "H131": 0.44, "sum over the atoms from the gas": 0.05}, "gap_eV": {"r²SCAN+rVV10": 4.95, "HSE06-D3(BJ)": 5.77}, "dipole_e_Å": 0.48}, {"state": "intermediate 1", "is": "a minimum", "energy_eV": -0.06, "lengths_Å": {"Si112–N130": 2.02, "H131–O97": 1.82, "H101–N117": 1.13, "N130–H131": 1.04, "O97–H101": 1.39, "Si112–N117": 1.89}}, {"state": "saddle 1", "is": "a saddle", "energy_eV": 0.03, "lengths_Å": {"Si112–N130": 1.86, "H131–O97": 1.39, "H101–N117": 1.04, "N130–H131": 1.14, "O97–H101": 1.74, "Si112–N117": 2.06}, "angles_deg": {"H131–N130–Si112": 102, "N117–Si112–N130": 83, "N130–H131–O97": 157, "H101–O97–H131": 74, "O97–H101–N117": 146, "Si112–N117–H101": 100}, "imaginary_wavenumber_per_cm": 109, "bonded_neighbours_Å": {"O97": "Si73 1.58", "H101": "N117 1.04", "Si112": "H113 1.48, H114 1.50, O105 1.68, N130 1.86, N117 2.06", "N117": "H101 1.04, C116 1.49, C118 1.49, Si112 2.06", "N130": "H132 1.01, H133 1.01, H131 1.14, Si112 1.86", "H131": "N130 1.14"}, "bader_charges_e": {"O97": -1.57, "H101": 0.47, "Si112": 3.06, "N117": -1.25, "N130": -1.41, "H131": 0.57}, "gap_eV": {"r²SCAN+rVV10": 5.8, "HSE06-D3(BJ)": 6.6}, "dipole_e_Å": 0.94}, {"state": "intermediate 2", "is": "a minimum", "energy_eV": -0.29, "lengths_Å": {"Si112–N130": 1.74, "H131–O97": 1.0, "H101–N117": 1.02, "N130–H131": 1.72, "O97–H101": 2.12, "Si112–N117": 2.24}}, {"state": "saddle 2", "is": "a saddle", "energy_eV": -0.16, "lengths_Å": {"Si112–N130": 1.73, "H131–O97": 1.0, "H101–N117": 1.02, "N130–H131": 1.69, "O97–H101": 2.39, "Si112–N117": 3.35}, "angles_deg": {"H131–N130–Si112": 103, "N117–Si112–N130": 66, "N130–H131–O97": 165, "H101–O97–H131": 79, "O97–H101–N117": 123, "Si112–N117–H101": 99}, "imaginary_wavenumber_per_cm": 53, "bonded_neighbours_Å": {"O97": "H131 1.00, Si73 1.60", "H101": "N117 1.02", "Si112": "H114 1.48, H113 1.48, O105 1.62, N130 1.73", "N117": "H101 1.02, C116 1.46, C118 1.47", "N130": "H133 1.01, H132 1.01, Si112 1.73", "H131": "O97 1.00"}, "bader_charges_e": {"O97": -1.52, "H101": 0.36, "Si112": 3.08, "N117": -1.05, "N130": -1.56, "H131": 0.64}, "gap_eV": {"r²SCAN+rVV10": 4.32, "HSE06-D3(BJ)": 5.21}, "dipole_e_Å": 0.36}, {"state": "the path's end", "is": "a minimum", "energy_eV": -0.4, "lengths_Å": {"Si112–N130": 1.71, "H131–O97": 1.0, "H101–N117": 1.02, "N130–H131": 1.74, "O97–H101": 2.34, "Si112–N117": 3.96}, "bonded_neighbours_Å": {"O97": "H131 1.00, Si73 1.60", "H101": "N117 1.02", "Si112": "H114 1.48, H113 1.48, O105 1.65, N130 1.71", "N117": "H101 1.02, C116 1.46, C118 1.47", "N130": "H132 1.01, H133 1.03, Si112 1.71", "H131": "O97 1.00"}, "bader_charges_e": {"O97": -1.52, "H101": 0.37, "Si112": 3.06, "N117": -1.05, "N130": -1.65, "H131": 0.64}, "gap_eV": {"r²SCAN+rVV10": 4.35, "HSE06-D3(BJ)": 5.26}, "dipole_e_Å": 0.24}, {"state": "the surface after the step", "is": "a minimum", "lengths_Å": {"Si112–N130": 1.72, "H131–O97": 0.99, "N130–H131": 1.79}, "stiff_vibrations_per_cm": [1606, 2243, 2249, 3241, 3448, 3595], "bonded_neighbours_Å": {"O97": "H131 0.99, Si73 1.60", "Si112": "H114 1.48, H113 1.48, O105 1.65, N130 1.72", "N130": "H133 1.01, H132 1.02, Si112 1.72", "H131": "O97 0.99"}, "bader_charges_e": {"O97": -1.51, "Si112": 3.06, "N130": -1.6, "H131": 0.64}, "gap_eV": {"r²SCAN+rVV10": 6.05, "HSE06-D3(BJ)": 6.96}, "band_edges_from_the_vacuum_eV": {"r²SCAN+rVV10": {"highest_filled": -7.29, "lowest_empty": -1.24}, "HSE06-D3(BJ)": {"highest_filled": -8.03, "lowest_empty": -1.07}}, "dipole_e_Å": 0.22}, {"state": "the leaving gas", "is": "a molecule of C₄H₁₁N", "lengths_Å": {"H101–N117": 1.02}, "bonded_neighbours_Å": {"H101": "N117 1.02", "N117": "H101 1.02, C118 1.46, C116 1.46"}, "bader_charges_e": {"H101": 0.33, "N117": -1.04}, "homo_lumo_gap_eV": {"r²SCAN+rVV10": 5.15, "HSE06-D3(BJ)": 5.58}}]}, "structures": {"about": "Positions in Å of the reacting groups and the atoms that hold them, with the vacuum along +z. The slab is periodic in its plane, so two bonded atoms may be printed a cell apart. The minima and saddles are r²SCAN+rVV10's.", "the path's start": "Si73 4.96 7.46 12.43; O97 5.37 7.96 13.90; H101 4.83 8.48 14.58; O105 4.84 11.51 14.13; Si112 4.53 10.96 15.66; H113 4.95 11.78 16.82; H114 3.06 11.39 15.64; C115 4.37 8.81 18.39; C116 4.89 8.51 16.99; N117 4.19 9.23 15.91; C118 2.76 8.84 15.81; C119 2.51 7.34 15.81; H120 3.32 8.53 18.50; H121 4.45 9.88 18.61; H122 4.94 8.26 19.13; H123 5.95 8.74 16.94; H124 4.82 7.43 16.79; H125 2.18 9.31 16.62; H126 2.38 9.25 14.88; H127 3.12 6.83 15.06; H128 2.72 6.88 16.78; H129 1.47 7.16 15.57; N130 6.62 10.49 15.55; H131 6.85 9.68 14.97; H132 7.03 11.29 15.08; H133 7.12 10.38 16.42", "saddle 1": "Si73 4.94 7.42 12.44; O97 5.05 8.00 13.90; H101 4.47 8.15 15.53; O105 4.99 11.70 14.33; Si112 4.56 10.61 15.53; H113 4.74 11.27 16.85; H114 3.11 10.68 15.18; C115 3.58 9.06 18.68; C116 4.43 8.43 17.60; N117 3.98 8.76 16.22; C118 2.55 8.44 15.97; C119 2.21 6.98 16.21; H120 2.58 8.64 18.71; H121 3.50 10.14 18.54; H122 4.04 8.89 19.65; H123 5.46 8.78 17.70; H124 4.46 7.34 17.72; H125 1.93 9.11 16.56; H126 2.38 8.68 14.92; H127 2.87 6.33 15.63; H128 2.28 6.70 17.27; H129 1.19 6.79 15.89; N130 6.18 9.74 15.25; H131 5.88 8.93 14.51; H132 6.86 10.35 14.81; H133 6.63 9.28 16.03", "saddle 2": "Si73 4.89 7.37 12.41; O97 4.78 7.80 13.95; H101 4.28 7.27 16.23; O105 4.98 11.80 14.32; Si112 4.70 10.82 15.59; H113 4.71 11.64 16.82; H114 3.37 10.21 15.42; C115 3.27 8.43 19.20; C116 3.91 7.45 18.22; N117 3.74 7.87 16.84; C118 2.36 7.86 16.34; C119 1.62 6.54 16.46; H120 2.19 8.44 19.10; H121 3.65 9.44 19.02; H122 3.51 8.15 20.22; H123 4.99 7.39 18.42; H124 3.51 6.44 18.41; H125 1.80 8.65 16.84; H126 2.42 8.14 15.28; H127 2.18 5.74 15.96; H128 1.47 6.24 17.50; H129 0.64 6.60 15.98; N130 5.94 9.61 15.53; H131 5.32 8.49 14.43; H132 6.87 9.90 15.26; H133 5.98 9.00 16.33", "the path's end": "Si73 4.87 7.41 12.40; O97 4.76 7.93 13.90; H101 4.00 7.36 16.04; O105 4.89 11.64 14.25; Si112 5.84 11.24 15.54; H113 7.14 11.94 15.41; H114 5.08 11.67 16.73; C115 3.48 8.32 19.20; C116 3.56 7.36 18.04; N117 3.85 8.04 16.77; C118 2.80 8.95 16.30; C119 1.43 8.32 16.06; H120 2.62 8.98 19.13; H121 4.38 8.95 19.25; H122 3.40 7.78 20.14; H123 4.38 6.65 18.20; H124 2.64 6.76 17.99; H125 2.72 9.78 17.00; H126 3.17 9.37 15.36; H127 1.51 7.49 15.36; H128 0.99 7.95 16.98; H129 0.75 9.06 15.63; N130 6.10 9.55 15.60; H131 5.34 8.60 14.37; H132 7.05 9.19 15.49; H133 5.55 9.01 16.28"}, "notes_on_the_results": {"doubts": ["O97–H101 parted between the path's start and intermediate 1, where no saddle was located, so the saddles given are those of other parts of the step.", "The path's start lies 0.53 eV above the adsorbed complex. No path up to it was converged, so a higher saddle may lie there. Or a much easier way may start from that complex."]}, "run_times": ["search for the lowest product with the learned potential PET-MAD and D3(BJ), 2 runs (133 to 145 atoms): 669 to 860 s each on 16 vCPUs (AMD EPYC).", "first guesses at the step's saddles with the learned potential PET-MAD and D3(BJ), 2 runs (133 to 145 atoms): 593 s each on 16 vCPUs (AMD EPYC).", "relaxations with a learned potential, and not DFT, 3 runs (117 to 133 atoms): 31 to 47 s each on one shared H100.", "checks of the proposed structures with the learned potential PET-MAD and D3(BJ), 3 runs (133 to 145 atoms): 77 to 428 s each on 8 vCPUs (AMD EPYC).", "r²SCAN+rVV10 relaxation in our DFT code, with the learned potential PET-MAD choosing the steps, 16 runs (112 to 133 atoms): 32 to 303 s each on 16 vCPUs (AMD EPYC, AMD EPYC 9755, Intel Xeon).", "r²SCAN+rVV10 single point in our DFT code, with a search for lower electronic states, 22 runs (112 to 133 atoms): 43 to 198 s each on 16 vCPUs (AMD EPYC, AMD EPYC 9755, Intel Xeon).", "r²SCAN+rVV10 relaxation of a molecule in our DFT code, with the learned potential PET-MAD choosing the steps (33 atoms): 34 s on 16 vCPUs (AMD EPYC).", "r²SCAN+rVV10 single point of a molecule in our DFT code, with a search for lower electronic states (33 atoms): 33 s on 16 vCPUs (AMD EPYC).", "search for the step's paths with the learned potential PET-MAD and D3(BJ) (133 atoms): 4,167 s on 16 vCPUs (Intel Xeon).", "searches for saddles and their ends with a learned potential, and not DFT, 3 runs (133 atoms): 22 to 483 s each on one shared H100.", "turning groups about their bonds, with no energies: 3 s on 4 vCPUs (AMD EPYC).", "r²SCAN+rVV10 relaxation of a molecule in our DFT code, with the learned potential PET-MAD choosing the steps, 3 runs (4 to 16 atoms): 14 to 35 s each on 8 vCPUs (AMD EPYC, Intel Xeon).", "r²SCAN+rVV10 single point of a molecule in our DFT code, with a search for lower electronic states, 3 runs (4 to 16 atoms): 18 to 65 s each on 8 vCPUs (AMD EPYC, Intel Xeon).", "r²SCAN+rVV10 search for saddles and their ends in our DFT code, with the learned potential PET-MAD choosing the steps, 3 runs (133 atoms): 211 to 1,205 s each on 16 vCPUs (AMD EPYC).", "rev-vdW-DF2 single point in our DFT code, with a search for lower electronic states, 2 runs (117 to 129 atoms): 40 to 41 s each on 16 vCPUs (AMD EPYC).", "RPBE single point in our DFT code, with a search for lower electronic states, 2 runs (117 to 129 atoms): 43 to 45 s each on 16 vCPUs (AMD EPYC, Intel Xeon).", "HSE06-D3(BJ) single point in our DFT code, with a search for lower electronic states (117 atoms): 412 s on 16 vCPUs (Intel Xeon).", "ωB97M-V single point in our DFT code, with a search for lower electronic states (117 atoms): 666 s on 16 vCPUs (Intel Xeon).", "rev-vdW-DF2 single point of a molecule in our DFT code, with a search for lower electronic states, 2 runs (4 to 16 atoms): 10 to 27 s each on 8 vCPUs (AMD EPYC).", "RPBE single point of a molecule in our DFT code, with a search for lower electronic states, 2 runs (4 to 16 atoms): 6 to 23 s each on 8 vCPUs (AMD EPYC).", "HSE06-D3(BJ) single point of a molecule in our DFT code, with a search for lower electronic states, 2 runs (4 to 16 atoms): 11 to 36 s each on 8 vCPUs (AMD EPYC).", "ωB97M-V single point of a molecule in our DFT code, with a search for lower electronic states, 2 runs (4 to 16 atoms): 31 to 112 s each on 8 vCPUs (AMD EPYC).", "HSE06-D3(BJ) single point in our DFT code, with a search for lower electronic states (129 atoms): 21 s on one H200.", "ωB97M-V single point in our DFT code, with a search for lower electronic states (129 atoms): 30 s on one H200.", "rev-vdW-DF2 single points on 6 structures in our DFT code, with a search for lower electronic states (133 atoms): 550 s on 16 vCPUs (AMD EPYC 9755).", "RPBE single points on 6 structures in our DFT code, with a search for lower electronic states (133 atoms): 355 s on 16 vCPUs (AMD EPYC 9755).", "HSE06-D3(BJ) single points on 6 structures in our DFT code, with a search for lower electronic states (133 atoms): 85 s on one H100.", "ωB97M-V single points on 6 structures in our DFT code, with a search for lower electronic states (133 atoms): 178 s on one H100.", "r²SCAN+rVV10 force constants by finite differences in our DFT code, 7 runs (117 to 133 atoms): 946 to 2,212 s each on 16 vCPUs (AMD EPYC, AMD EPYC 9755, Intel Xeon).", "r²SCAN+rVV10 force constants by finite differences in our DFT code, 2 runs (4 to 16 atoms): 44 to 225 s each on 8 vCPUs (AMD EPYC).", "search for paths from the adsorbed complex with the learned potential PET-MAD and D3(BJ) (133 atoms): 5,568 s on 8 vCPUs (AMD EPYC 9755).", "single points of a molecule or a capped cluster in HSE06-D3(BJ), ωB97M-V, r²SCAN+rVV10, in a triple-zeta basis, in our DFT code, 9 runs (4 to 30 atoms): 3 to 54 s each on 8 vCPUs (AMD EPYC, AMD EPYC 9755, Intel Xeon).", "CCSD(T) of a molecule or a capped cluster in a triple-zeta basis, with MP2 in a quadruple-zeta one, in our DFT code (26 atoms): 292 s on 16 vCPUs (Intel Xeon).", "CCSD(T) of a molecule or a capped cluster in a triple-zeta basis, with MP2 in a quadruple-zeta one, in our DFT code, 3 runs (4 to 16 atoms): 6 to 68 s each on 8 vCPUs (AMD EPYC, Intel Xeon).", "CCSD(T) of a molecule or a capped cluster in a triple-zeta basis, with MP2 in a quadruple-zeta one, in our DFT code, 5 runs (30 atoms): 181 to 280 s each on 32 vCPUs (AMD EPYC 9755, Intel Xeon)."]}